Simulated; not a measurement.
{"material": "amorphous Zr₅₉Ta₃₄Ni₇", "family": "amorphous metals", "design": {"base": "Zr", "second": "Ni", "second_percent": 7, "third": "Ta", "third_percent": 34, "fourth": null, "fourth_percent": 0}, "nominal_atomic_percent": {"Ni": 7.0, "Ta": 34.0, "Zr": 59.0}, "method": "One cell of this glass, which learned potentials quenched from the melt and DFT then relaxed. One cell's values scatter about the glass's. So fast a quench leaves more disorder than a real glass has, and the composition may really crystallise or unmix. VASP then calculated the cells in r²SCAN at one k-point, without spin. A cell counts as relaxed if no force is over 0.15 eV/Å. For the moduli, our DFT code relaxed the atoms of this cell further, to a tolerance of 0.01 eV/Å, in r²SCAN at one k-point, at VASP's volume and with spin treated as in VASP. No atom moved by more than 0.07 Å. Our DFT code then relaxed the atoms again under each of six strains, at ±1%. A cell gives no moduli if an atom then moves by over 0.15 Å. One k-point is coarse for a metal, so a finer mesh could move the moduli either way. The moduli are Voigt's averages, an upper bound. Neighbours are counted within the mean of their solid-angle shells, and their means are over the atoms. The mean bond length averages each kind of bond's median. The formation energy is from the elements' crystals and molecules, whose runs had their own cutoff and k-meshes, with no correction.", "check_against_measurements": {"summary": "Against measurements on amorphous metals, this method's mean error, and its root-mean-square error in a change, were: density 3% high and 9% (31 cases); Young's modulus 9% low and 17% (58 cases, and 2 with no value). Over amorphous materials of all sorts, they were 1% high and 2% for 50 bond lengths, and 1% high and 13% for 53 coordination numbers. No formation energy or thermal conductivity was compared. Magnetisations were compared almost only for alloys rich in Fe, Co and Ni. The spins start parallel, so a dilute alloy can keep a moment here and really be no ferromagnet, as Co₄₅Y₅₅ did, with 0.12 T. Moduli for which DFT relaxed the atoms under strain, as here, weren't compared with measurements. In those that were, a learned potential proposed how the atoms shift, which relaxes them less fully, and so gives stiffer values. So this record's method is probably further below measured moduli, on average, than that comparison shows.", "properties": {"density": {"bar": "missed, with an error in a change of 9%, against a bar of 5.5% and 80% for predicting no change", "least_change_taken_as_resolved": "10%"}, "Young's modulus": {"bar": "unchecked", "least_change_taken_as_resolved": "22%"}}}, "atoms_in_the_cell": {"Ni": 7, "Ta": 34, "Zr": 59}, "density_g_per_cm3": 9.574, "youngs_modulus_gpa": 66.297, "mean_coordination": 12.16, "mean_bond_length_angstrom": 3.066, "formation_energy_ev_per_atom": 0.12, "bulk_modulus_gpa": 117.065, "shear_modulus_gpa": 23.583, "failures": [], "structure_from_the_learned_potential": {"cubic_cell_side_angstrom": 12.77, "positions_angstrom": {"Ni": [[9.105, 0.985, 2.963], [8.657, 9.39, 4.364], [9.751, 3.605, 12.692], [1.873, 0.697, 4.24], [6.434, 9.137, 3.169], [8.656, 7.202, 12.403], [12.05, 5.925, 10.688]], "Ta": [[7.97, 2.29, 1.088], [4.15, 4.481, 7.426], [1.243, 8.915, 1.638], [3.322, 2.04, 8.631], [9.377, 12.68, 8.64], [2.887, 7.948, 10.234], [5.428, 3.078, 0.147], [4.733, 9.057, 8.306], [0.308, 9.062, 6.277], [2.267, 12.563, 10.132], [6.242, 1.814, 3.305], [1.937, 7.975, 4.349], [2.974, 5.098, 4.805], [4.909, 3.742, 10.192], [12.419, 3.65, 11.863], [11.825, 4.232, 8.752], [8.705, 11.825, 0.983], [1.114, 10.016, 11.461], [3.845, 9.412, 2.865], [3.126, 6.579, 2.203], [4.923, 0.92, 10.671], [9.755, 5.12, 10.799], [1.525, 4.252, 1.053], [3.49, 8.665, 0.13], [10.265, 6.591, 8.532], [10.226, 11.381, 3.476], [8.516, 5.294, 1.489], [5.704, 8.215, 11.134], [0.64, 2.06, 9.55], [10.407, 11.605, 11.304], [4.952, 6.413, 9.238], [8.15, 7.588, 9.882], [12.254, 12.073, 9.254], [11.541, 1.452, 7.484]], "Zr": [[8.98, 8.906, 1.84], [11.265, 3.549, 2.056], [2.648, 11.575, 0.719], [1.847, 10.198, 8.544], [4.376, 12.059, 7.998], [11.697, 8.773, 3.589], [10.19, 9.737, 8.792], [1.342, 3.478, 6.939], [10.208, 8.24, 6.123], [6.251, 0.304, 5.822], [11.056, 6.416, 0.709], [4.844, 7.051, 5.052], [7.009, 10.65, 9.021], [11.212, 3.719, 5.666], [7.245, 7.827, 7.168], [0.968, 3.324, 3.958], [6.873, 5.4, 11.791], [8.471, 10.942, 6.372], [7.564, 12.69, 11.293], [8.613, 3.534, 3.846], [1.979, 4.886, 9.729], [8.226, 9.743, 11.729], [1.427, 0.204, 6.926], [9.189, 0.976, 5.626], [6.391, 1.721, 8.319], [4.183, 12.359, 3.591], [6.319, 3.844, 5.694], [2.664, 2.338, 11.866], [11.723, 10.65, 1.02], [4.346, 10.716, 10.866], [9.139, 2.989, 7.961], [11.453, 11.448, 6.339], [12.711, 6.193, 6.131], [11.007, 8.405, 11.341], [6.016, 7.373, 1.332], [7.328, 11.704, 3.418], [7.711, 2.736, 10.87], [5.84, 9.925, 5.535], [2.622, 7.181, 7.267], [3.568, 2.577, 2.388], [0.908, 1.31, 1.825], [0.878, 11.067, 3.695], [10.655, 0.925, 0.882], [10.377, 6.013, 3.68], [3.899, 5.619, 12.28], [0.371, 6.104, 2.879], [2.998, 10.352, 5.774], [5.732, 4.697, 2.671], [8.941, 5.443, 6.262], [1.062, 6.825, 12.302], [10.609, 1.8, 10.489], [5.431, 0.43, 0.831], [7.282, 4.954, 8.737], [0.098, 7.703, 9.0], [5.927, 10.367, 0.843], [3.783, 2.119, 5.515], [0.163, 0.289, 11.954], [7.593, 6.913, 4.014], [11.826, 1.022, 4.268]]}}, "structure_relaxed_by_dft": {"cubic_cell_side_angstrom": 12.748, "positions_angstrom": {"Ni": [[8.966, 0.834, 2.986], [8.475, 9.352, 4.468], [9.86, 3.598, 12.726], [1.799, 0.642, 4.427], [6.392, 9.031, 3.2], [8.637, 7.191, 12.316], [12.074, 5.991, 10.665]], "Ta": [[7.976, 2.232, 0.931], [4.144, 4.516, 7.393], [1.258, 8.937, 1.56], [3.284, 2.065, 8.689], [9.228, 12.672, 8.736], [2.79, 7.924, 10.194], [5.427, 3.128, 0.16], [4.819, 9.058, 8.308], [0.283, 8.976, 6.113], [2.188, 12.562, 10.109], [6.402, 1.752, 3.257], [2.121, 8.051, 4.284], [3.088, 4.987, 4.718], [4.915, 3.718, 10.2], [12.565, 3.678, 11.82], [11.713, 4.213, 8.76], [8.599, 11.823, 1.066], [1.029, 10.112, 11.392], [3.865, 9.517, 2.738], [3.247, 6.633, 2.162], [4.94, 0.874, 10.675], [9.8, 5.21, 10.922], [1.744, 4.236, 1.212], [3.487, 8.707, 0.072], [10.166, 6.592, 8.569], [10.149, 11.277, 3.618], [8.559, 5.262, 1.306], [5.705, 8.263, 11.122], [0.612, 2.11, 9.564], [10.38, 11.612, 11.356], [4.941, 6.408, 9.244], [7.969, 7.756, 9.662], [12.186, 12.044, 9.344], [11.375, 1.38, 7.589]], "Zr": [[8.941, 9.025, 1.861], [11.532, 3.619, 1.877], [2.597, 11.603, 0.643], [1.791, 10.173, 8.507], [4.295, 12.028, 7.908], [11.655, 8.666, 3.515], [10.165, 9.754, 8.81], [1.329, 3.473, 6.958], [10.157, 8.238, 6.102], [6.211, 0.36, 5.803], [11.07, 6.603, 0.818], [4.884, 6.972, 4.875], [6.937, 10.784, 9.224], [11.19, 3.501, 5.646], [7.138, 7.684, 6.986], [0.992, 3.274, 4.008], [6.83, 5.466, 11.684], [8.291, 10.802, 6.498], [7.584, 0.073, 11.469], [8.801, 3.409, 3.611], [1.946, 4.916, 9.651], [8.353, 9.628, 11.72], [1.34, 0.217, 7.048], [9.124, 0.807, 5.571], [6.296, 1.745, 8.289], [4.046, 12.362, 3.636], [6.345, 3.841, 5.642], [2.678, 2.34, 11.861], [11.652, 10.635, 1.032], [4.175, 10.688, 10.771], [9.031, 2.916, 7.857], [11.4, 11.391, 6.348], [12.589, 6.092, 6.242], [11.169, 8.436, 11.323], [6.062, 7.408, 1.285], [7.138, 11.524, 3.457], [7.722, 2.814, 10.8], [5.601, 9.87, 5.482], [2.651, 7.175, 7.187], [3.74, 2.567, 2.565], [1.119, 1.3, 1.882], [0.849, 11.028, 3.575], [10.675, 0.882, 1.009], [10.527, 5.786, 3.659], [3.867, 5.668, 12.156], [0.519, 6.091, 3.056], [2.824, 10.411, 5.743], [5.838, 4.712, 2.65], [9.092, 5.374, 6.15], [1.077, 6.711, 12.38], [10.57, 1.801, 10.544], [5.243, 0.468, 0.892], [7.361, 4.99, 8.704], [0.065, 7.719, 8.846], [5.919, 10.44, 0.643], [3.729, 2.099, 5.667], [0.142, 0.414, 11.999], [7.788, 6.871, 3.888], [11.815, 0.93, 4.23]]}}, "run_times": ["tight r²SCAN relaxation in our DFT code, 6 runs (100 atoms): 72 to 215 s each on 16 vCPUs (AMD EPYC, Intel Xeon).", "r²SCAN relaxations in our DFT code at a strain of each sign, 22 runs (100 atoms): 132 to 814 s each on 16 vCPUs (AMD EPYC, Intel Xeon)."]}